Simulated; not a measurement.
{"formula": "Mg2Cu2Si", "space_group": "C2/c", "property": "electric field gradients and quadrupole couplings", "method": {"name": "r²SCAN", "program": "dft", "known_error": "In our tests on 74 crystals, 83 quadrupole couplings of various elements lay typically 10% from the measured ones, and within 25% four times in five, though small ones can be far off."}, "notes": ["The gradients are for atoms at rest. Vzz is the tensor's principal value of largest size. A coupling is the size of eQVzz/h, for the isotope's tabulated quadrupole moment Q (Stone, IAEA, INDC(NDS)-0833, 2021)."], "caution": "Some of these results are doubtful; see the notes after them.", "structure": {"cell": {"a": 8.83, "b": 5.265, "c": 6.855, "beta": 105.95}, "sites": [["Mg", "8f", 0.1568, 0.1164, 0.1483], ["Cu", "8f", 0.1224, 0.3676, 0.486], ["Si", "4e", 0, 0.6869, 0.25]], "relaxed_in": "r²SCAN", "starting_structure": "a calculated one from the Alexandria database"}, "values": {"sites": {"Mg": {"Vzz_1e21_V_per_m2": -0.64, "asymmetry": 0.43, "isotope": "25Mg", "quadrupole_coupling_size_MHz": 3.08, "highest_NQR_line_MHz": 0.894}, "Cu": {"Vzz_1e21_V_per_m2": 4.55, "asymmetry": 0.55, "Vzz_axis": "at 77° to its shortest bond (to Si)", "isotope": "63Cu", "quadrupole_coupling_size_MHz": 24.2, "highest_NQR_line_MHz": 12.7}, "Si": {"Vzz_1e21_V_per_m2": -2.48, "asymmetry": 0.16}}}, "ground_state": {"method": "r²SCAN", "program": "dft", "energy_above_hull_meV_per_atom": 90, "magnetic_order": "none"}, "notes_on_the_results": {"notes": ["By Löwdin's projections, Cu's d orbitals hold 9.79 electrons, and dxy + dx²−y² − (dxz + dyz)/2 − dz² is −0.05, with z along the axis of Vzz. These counts move charge from anions to cations, so they compare only between sites with like neighbours, and to about 0.03 electron. A positive imbalance makes Vzz more positive, but uneven p orbitals, which aren't counted, often outweigh it.", "At Mg and Si, a coarser mesh of k-points may change the gradient by up to a quarter, or by 0.04 × 10²¹ V/m² where it is small."]}, "run_times": {"this_property": ["r²SCAN single point with electric field gradients, 2 runs (10 atoms): 16 s (1,280 k-points) and 35 s (2,560 k-points) on 16 vCPUs (AMD EPYC).", "r²SCAN single point (10 atoms, 576 k-points): 17 s on 16 vCPUs (AMD EPYC).", "Together these used 18 vCPU-minutes."]}}